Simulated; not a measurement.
{"formula": "BaMnFeF7", "space_group": "Cc", "property": "magnetic ordering temperature, exchange couplings and magnons", "method": {"name": "r²SCAN+U (U = 1.7 eV on Mn and 2.5 eV on Fe) fit to collinear orders' energies, with a classical Monte Carlo", "program": "The DFT code and UppASD 6.0.2", "known_error": "On oxides and fluorides with a U it was mostly too low, and came within a quarter of the measured ordering temperature for 7 of 9 in our first test but only 1 of 11 in a second, where it gave 0.1 to 2 times the measured one, and it was far too high for a ferromagnetic iodide."}, "notes": ["The couplings are from the energies of collinear orders, with the relaxed crystal held. 13 runs were made, in cells of up to 40 atoms. The k-meshes have 16 to 32 points.", "The magnons are from linear spin-wave theory without anisotropy.", "The Curie–Weiss temperature is much rougher than an ordering temperature, and can have the wrong sign where couplings compete.", "A coupling's neighbours are the number of such pairs that an atom of its first site has, on average.", "With the same couplings, quantum spins S would have mean-field and Curie–Weiss temperatures (S + 1)/S times as large as these classical ones.", "With a U the couplings and magnons may still be too strong. Classical spins order too low, which can hide that in the temperature.", "The remaining notes are on the crystal's structure and ground state.", "In our tests on five chlorides and bromides, the gap in r²SCAN with a U was up to 1.5 eV too narrow. We have tested no fluoride, whose gap may be several eV too narrow.", "r²SCAN+U can choose the wrong magnetic order, or give one to a crystal that really has none."], "caution": "The crystal's structure or ground state is in some doubt; see the notes after the results.", "structure": {"cell": {"a": 11.022, "b": 10.254, "c": 5.505, "beta": 119.86}, "sites": [["Ba", "4a", 0, 0.1819, 0], ["Mn", "4a", 0.1917, 0.4156, 0.6658], ["Fe", "4a", 0.3051, 0.1136, 0.8527], ["F", "4a", -0.0081, 0.3119, 0.5332], ["F", "4a", 0.0955, 0.4238, 0.2209], ["F", "4a", 0.1208, 0.0496, 0.7154], ["F", "4a", 0.249, 0.2673, 0.988], ["F", "4a", 0.2576, 0.2183, 0.5279], ["F", "4a", 0.3492, 0.4913, 0.6033], ["F", "4a", 0.3559, 0.0389, 0.2194]], "relaxed_in": "r²SCAN+U (U = 1.7 eV on Mn and 2.5 eV on Fe)", "starting_structure": "a calculated one from the Open Quantum Materials Database"}, "values": {"neel_temperature_K": 59, "mean_field_temperature_K": 155, "curie_weiss_temperature_K": -130, "model_keeps_the_order": true, "magnon_bandwidth_meV": 19, "fastest_magnon_speed_km_per_s": 3.3, "slowest_magnon_speed_km_per_s": 2.0, "mean_spins_with_what_they_induce_μB": {"Mn": 5.0, "Fe": 5.0}, "chief_couplings": [{"pair": "Mn–Mn", "distance_Å": 3.25, "neighbours": 2, "spins": "opposed", "J_meV": -2.2}, {"pair": "Mn–Fe", "distance_Å": 3.31, "neighbours": 1, "spins": "opposed", "J_meV": -3.3}, {"pair": "Mn–Fe", "distance_Å": 3.73, "neighbours": 1, "spins": "opposed", "J_meV": -10.0}, {"pair": "Mn–Fe", "distance_Å": 5.26, "neighbours": 1, "spins": "parallel", "J_meV": -0.35}, {"pair": "Mn–Fe", "distance_Å": 5.48, "neighbours": 1, "spins": "parallel", "J_meV": -0.21}, {"pair": "Fe–Fe", "distance_Å": 3.61, "neighbours": 2, "spins": "opposed", "J_meV": -17.7}]}, "measured": ["Measured on BaMnFeF7 (P21/c): Néel temperature 85 K."], "ground_state": {"method": "r²SCAN+U", "program": "dft", "energy_above_hull_meV_per_atom": 14, "magnetic_order": "antiferromagnetic"}, "notes_on_the_results": {"notes": ["They are fitted to E = −Σ J e·e over pairs of unit vectors, so a positive J favours parallel spins. There are 7 couplings, out to 5.5 Å, which take in those of longer bonds. Of the couplings, 1 is too small to tell from none, and taken as none. The fit misses the energies by 0.10 meV per spin, where those energies span 33 meV per spin.", "All of one atom's couplings add up to: Mn +17.1, Fe +48.2 meV. In such a sum each counts as positive where it favours this order. In the model, parallel spins lie 33 meV per spin above this order, with the structure held.", "In the model this order is stable against every small turn, so no spiral, canting or other order lies lower.", "The remaining notes are on the crystal's structure and ground state.", "The crystal's relaxation moved far from the starting structure.", "The crystal lies 14 meV per atom above another structure of this formula, a measured one (COD 1000498) in space group P2_1/c."]}, "run_times": {"this_property": ["r²SCAN+U single point, 11 runs (spin-polarised): from 8 s (20 atoms, 32 k-points) to 47 s (40 atoms, 16 k-points) on 16 vCPUs, summing to 5.0 min.", "r²SCAN+U single point, 2 runs (20 atoms, 32 k-points, spin-polarised): 43 to 55 s each on 4 vCPUs (Intel Xeon).", "UppASD, classical Heisenberg Monte Carlo temperature scan with the model's ground state and spin waves (8 spins and 24 couplings per cell, supercells of some thousands of spins): 16 s on 16 vCPUs (Intel Xeon).", "Together these used 90 vCPU-minutes."]}}